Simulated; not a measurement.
{"formula": "Ta6RhAu", "space_group": "Pm-3", "property": "plasma frequency and Fermi velocity", "method": {"name": "r²SCAN", "program": "The DFT code and BoltzTraP2 26.3.1", "known_error": "In our tests on 28 metals, its plasma frequencies missed the measured ones by 13% in the median and were mostly too high, most of all in the magnets Fe and FeSn, at 1.7 and 2.6 times the measured."}, "notes": ["BoltzTraP2 interpolated the bands from 589 irreducible k-points. The sums over the Fermi surface are at 300 K, without spin–orbit coupling. The plasma frequency is Drude's, unscreened. All electrons are taken to have one mean free path λ, which isn't calculated. Correlations that make electrons heavier are left out."], "values": {"plasma_frequency_eV": 3.18, "rms_fermi_velocity_1e5_m_per_s": 3.01, "resistivity_times_mean_free_path_1e-16_ohm_m2": 17.1}, "structure": {"cell": {"a": 5.173}, "sites": [["Ta", "6f", 0.2473, 0, 0.5], ["Rh", "1a", 0, 0, 0], ["Au", "1b", 0.5, 0.5, 0.5]], "relaxed_in": "r²SCAN", "starting_structure": "a calculated one, made by putting other elements into a structure from the Materials Project or the Crystallography Open Database and relaxing it with the learned potential PET-OMat"}, "ground_state": {"method": "r²SCAN", "program": "dft", "energy_above_hull_meV_per_atom": 27, "magnetic_order": "none"}, "notes_on_the_results": {"notes": ["On their own k-mesh, these sums have 0.74 states per eV and atom at the Fermi level."]}, "run_times": {"this_property": ["r²SCAN single point with band energies, 2 runs (8 atoms, 432 k-points): 14 s (bands at 45 k-points) and 18 s (bands at 90 k-points) on 4 vCPUs (AMD EPYC).", "r²SCAN single point with band energies, 5 runs (8 atoms, 432 k-points): from 10 s (bands at 238 k-points) to 16 s (bands at 320 k-points) on 16 vCPUs (AMD EPYC), summing to 65 s.", "BoltzTraP2, band interpolation and Boltzmann transport, 4 runs (8 atoms, 6 bands): from 3 s (90 irreducible k-points) to 5 s (589 irreducible k-points) on 4 vCPUs (AMD EPYC), summing to 15 s.", "Together these used 20 vCPU-minutes."]}}